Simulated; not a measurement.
{"formula": "Sr2IrPt3Sn4", "space_group": "P-4m2", "property": "orbital make-up of the electronic states", "method": {"name": "r²SCAN, with Löwdin's projections of the states", "program": "our DFT code", "known_error": "In our tests on 61 crystals, our DFT code and VASP agreed within 0.05 eV on a centre and 1 point on a share nine times in ten, but another choice of orbitals often changes a share by 10 to 60% of itself, and typically moves a centre by 0.1 eV, or by 0.3 for an early metal's d and 0.7 for a metal's p."}, "notes": ["Our DFT code projects the states on free atoms' orbitals, made orthogonal by Löwdin's method, and our own script averages over energy, so counts and shares are approximate.", "A shell's centre is the mean energy of the middle 80% of its filled states, over all its element's atoms, and its marks are the means around their 10% and 90% points. Its count includes its share of the bonds, so a formally empty shell has one too.", "Energies are from the Fermi level, and states are counted down to −12 eV, or −17 for Sn 5s and Sn 5p. A shell may have gaps between its marks, so its centre is a mean and needn't be a level. Weight in a distant band can pull a mark far out, and the centre too.", "Densities of states are of both spins, and are converged to about 5%, except beside narrow peaks and in dips. Those at the Fermi level are averaged over about 0.1 eV, so beside a steep edge they take in its tail.", "The rest of the states lies in shells that aren't named, such as most elements' outer s, or in no orbital, as between the atoms. Most metals' empty p shells aren't projected on, so their neighbours' counts and shares take in part of that weight.", "The empty d shell of Sr is projected on for the shares, and not for the counts.", "The d shell of Sr is wide enough to take in part of the neighbours' states, so its weight at the Fermi level can be too high.", "These states are calculated without spin–orbit coupling, which would split Ir 5d, Pt 5d and Sn 5p."], "structure": {"cell": {"a": 4.549, "c": 11.015}, "sites": [["Sr", "2g", 0, 0.5, 0.2458], ["Ir", "1a", 0, 0, 0], ["Pt", "1b", 0.5, 0.5, 0], ["Pt", "2g", 0, 0.5, 0.632], ["Sn", "1c", 0.5, 0.5, 0.5], ["Sn", "1d", 0, 0, 0.5], ["Sn", "2g", 0, 0.5, 0.8735]], "relaxed_in": "r²SCAN", "starting_structure": "a calculated one from the Alexandria database"}, "values": {"filled_shells": {"Ir 5d": {"electrons_per_atom": 8.3, "centre_eV": -2.51, "lower_mark_eV": -4.4, "upper_mark_eV": -1.1}, "Pt 5d": {"electrons_per_atom": 9.1, "centre_eV": -3.56, "lower_mark_eV": -5.0, "upper_mark_eV": -2.0}, "Sn 5s": {"electrons_per_atom": 1.5, "centre_eV": -7.88, "lower_mark_eV": -9.9, "upper_mark_eV": -2.3}, "Sn 5p": {"electrons_per_atom": 2.9, "centre_eV": -3.43, "lower_mark_eV": -6.3, "upper_mark_eV": -0.6}}, "states_at_the_fermi_level_per_eV_per_atom": 0.5, "mean_states_per_eV_per_atom_in_ranges_from_the_fermi_level": {"−1.5 to 0 eV": 0.46, "−0.3 to 0 eV": 0.48, "0 to 0.3 eV": 0.47, "0 to 1.5 eV": 0.42}, "shares_at_the_fermi_level_percent": {"Sn 5p": 31, "Ir 5d": 22, "Pt 5d": 19, "Sr 4d": 15, "Sn 5s": 3, "the rest": 9}, "states_at_the_fermi_level_per_eV_per_atom_of_its_element": {"Sr 4d": 0.39, "Ir 5d": 1.08, "Pt 5d": 0.32, "Sn 5s": 0.036, "Sn 5p": 0.39}}, "ground_state": {"method": "r²SCAN", "program": "our DFT code", "energy_above_hull_meV_per_atom": 18, "magnetic_order": "none"}, "notes_on_the_results": {"notes": ["Within 1.5 eV of the Fermi level the density of states, per eV and atom and averaged over about 0.1 eV, is highest (0.56) at −0.50 eV. Within 1.5 eV of the Fermi level it is lowest (0.27) at the upper end of that range."]}, "run_times": {"this_property": ["Our DFT code, r²SCAN single point with density of states, 2 runs (10 atoms, 256 k-points, 1,350-point k-mesh for the density of states): 39 to 43 s each on 16 vCPUs (AMD EPYC).", "Of these, the runs added for the analysis of the shells (methods run: r²SCAN) used 10 vCPU-minutes.", "Of these, the runs added for the analysis of the Fermi level (methods run: r²SCAN) used 11 vCPU-minutes.", "A calculation may also rest on runs that weren't added for it."]}}